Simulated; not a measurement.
{"series": "Fluorite oxides with 6 Y on cation sites and 3 anion vacancies, in a cell of 32 formula units, stress-free", "what_changes": "the host", "about": "These values are gathered from the members' own records, and the series may have further members that aren't given here. A pair of members is compared in the methods that have both. The methods disagree on it if two put it in opposite orders, each by more than any stated margin, and it's otherwise too close to tell if one is within that margin. Signs are counted likewise. A percentage is null where the mean size is within the margin. Agreement between methods doesn't show that they're right.", "quantities": [{"quantity": "the monoclinic (P2₁/c) phase's energy over the polar phase's, in meV per formula unit", "methods_and_checks": ["DFT, from structures that the learned potential PET-MAD proposed. Each semilocal functional has its own relaxations, and any other method is a single point on those of r²SCAN+rVV10. The nearest checks against measurements follow, for r²SCAN+rVV10. The tetragonal phase's energy over the monoclinic's at 0 K, against the heats of that change in hot HfO2 and ZrO2: 28% too high on 2 values (mark 30%); the change is 98% off. This missed our marks. Whether the dopants with which one lab found a high remanent polarisation (Y, La, Sr, Ba, Nd, Sm and Er) favour polar over monoclinic HfO2, at 6.25%, more than those with a low one (Al, Ga, In, Mg, Co and Ni): 42 of 42 pairs go the right way. This met our marks. The order within either group wasn't tested. Which way HfO2's phases move with more Y, Sr, Ba, Mg or Ce, against experiment: 5 of 6 go the right way. This met our marks. The wrong one is Mg's."], "members": [{"member": "Hf0.5Zr0.5O2", "note": "Its own record lists a doubt. The cell that is listed as the polar phase is strongly distorted, and lies 25% of the way to the antipolar phase. Of two searches for the stress-free polar phase, before any neutral vacancy was added, the less distorted cell was kept, which lay 25% of the way to another phase or variant. The other, at 39%, was 24 meV per formula unit lower in r²SCAN+rVV10.", "r²SCAN+rVV10": -9.5, "r²SCAN": -25.6, "PBEsol": -25.1, "LDA": -8.2, "HSE06": -37.3}, {"member": "HfO2", "note": "The polar phase isn't kept in LDA. Its own record lists a doubt. The cell that is listed as the polar phase is strongly distorted, and lies 40% of the way to the tetragonal phase.", "r²SCAN+rVV10": 0.6, "r²SCAN": -17.3, "PBEsol": -14.9, "HSE06": -25.5}, {"member": "ZrO2", "note": "The polar phase isn't kept in LDA. Its own record lists a doubt. The cell that is listed as the polar phase is strongly distorted, and lies 37% of the way to the tetragonal phase. Of two searches for the stress-free polar phase, before any neutral vacancy was added, the less distorted cell was kept, which lay 37% of the way to another phase or variant. The other, at 41%, was 8 meV per formula unit lower in r²SCAN+rVV10.", "r²SCAN": -23.8, "PBEsol": -21.8, "HSE06": -36.4}]}, {"quantity": "the tetragonal (P4₂/nmc) phase's energy over the polar phase's, in meV per formula unit", "methods_and_checks": ["DFT, from structures that the learned potential PET-MAD proposed. Each semilocal functional has its own relaxations, and any other method is a single point on those of r²SCAN+rVV10. The nearest checks against measurements follow, for r²SCAN+rVV10. The tetragonal phase's energy over the monoclinic's at 0 K, against the heats of that change in hot HfO2 and ZrO2: 28% too high on 2 values (mark 30%); the change is 98% off. This missed our marks. Whether the dopants with which one lab found a high remanent polarisation (Y, La, Sr, Ba, Nd, Sm and Er) favour polar over monoclinic HfO2, at 6.25%, more than those with a low one (Al, Ga, In, Mg, Co and Ni): 42 of 42 pairs go the right way. This met our marks. The order within either group wasn't tested. Which way HfO2's phases move with more Y, Sr, Ba, Mg or Ce, against experiment: 5 of 6 go the right way. This met our marks. The wrong one is Mg's."], "members": [{"member": "Hf0.5Zr0.5O2", "note": "In r²SCAN+rVV10 the tetragonal cell is nearer to the cubic phase than to the tetragonal one. Its own record lists a doubt. The cell that is listed as the polar phase is strongly distorted, and lies 25% of the way to the antipolar phase. Of two searches for the stress-free polar phase, before any neutral vacancy was added, the less distorted cell was kept, which lay 25% of the way to another phase or variant. The other, at 39%, was 24 meV per formula unit lower in r²SCAN+rVV10. The cell that is listed as tetragonal is so only on average. It has distorted with the cell's own period, and only 62% of the Hf and Zr that could have eight bonds keep them. An undistorted tetragonal phase would lie higher.", "r²SCAN+rVV10": -76.6, "r²SCAN": -69.0, "PBEsol": -70.4, "LDA": -86.2, "HSE06": -69.5}, {"member": "HfO2", "note": "The polar phase isn't kept in LDA. In r²SCAN+rVV10 the tetragonal cell is nearer to the cubic phase than to the tetragonal one. Its own record lists a doubt. The cell that is listed as the polar phase is strongly distorted, and lies 40% of the way to the tetragonal phase. The cell that is listed as tetragonal is so only on average. It has distorted with the cell's own period, and only 49% of the Hf and Zr that could have eight bonds keep them. An undistorted tetragonal phase would lie higher.", "r²SCAN+rVV10": -52.6, "r²SCAN": -47.5, "PBEsol": -47.5, "HSE06": -47.9}, {"member": "ZrO2", "note": "The polar phase isn't kept in LDA. In r²SCAN+rVV10 the tetragonal cell is nearer to the cubic phase than to the tetragonal one. Its own record lists a doubt. The cell that is listed as the polar phase is strongly distorted, and lies 37% of the way to the tetragonal phase. Of two searches for the stress-free polar phase, before any neutral vacancy was added, the less distorted cell was kept, which lay 37% of the way to another phase or variant. The other, at 41%, was 8 meV per formula unit lower in r²SCAN+rVV10. Of the Hf and Zr that could have eight bonds in the tetragonal cell, fewer keep them in r²SCAN (49%) than in r²SCAN+rVV10 (74%). So that cell has distorted there, and part of the difference between the functionals is one of structure.", "PBEsol": -69.2, "HSE06": -65.3}]}, {"quantity": "the polar phase's gap, in eV", "methods_and_checks": ["DFT, from structures that the learned potential PET-MAD proposed. Each semilocal functional has its own relaxations, and any other method is a single point on those of r²SCAN+rVV10. The gap counts a defect's level. The nearest checks against measurements follow. The HSE06 gap, against a film of Hf0.5Zr0.5O2: 6% too high on 1 value (mark 10%). This met our marks."], "members": [{"member": "Hf0.5Zr0.5O2", "note": "Its own record lists a doubt. The cell that is listed as the polar phase is strongly distorted, and lies 25% of the way to the antipolar phase. Of two searches for the stress-free polar phase, before any neutral vacancy was added, the less distorted cell was kept, which lay 25% of the way to another phase or variant. The other, at 39%, was 24 meV per formula unit lower in r²SCAN+rVV10.", "r²SCAN+rVV10": 4.24, "r²SCAN": 4.28, "PBEsol": 3.76, "LDA": 3.74, "HSE06": 5.35}, {"member": "HfO2", "note": "The polar phase isn't kept in LDA. Its own record lists a doubt. The cell that is listed as the polar phase is strongly distorted, and lies 40% of the way to the tetragonal phase.", "r²SCAN+rVV10": 4.39, "r²SCAN": 4.44, "PBEsol": 3.93, "HSE06": 5.55}, {"member": "ZrO2", "note": "The polar phase isn't kept in LDA. Its own record lists a doubt. The cell that is listed as the polar phase is strongly distorted, and lies 37% of the way to the tetragonal phase. Of two searches for the stress-free polar phase, before any neutral vacancy was added, the less distorted cell was kept, which lay 37% of the way to another phase or variant. The other, at 41%, was 8 meV per formula unit lower in r²SCAN+rVV10.", "r²SCAN+rVV10": 3.92, "r²SCAN": 3.96, "PBEsol": 3.5, "HSE06": 5.03}], "agreement": {"margin": 0.03, "all methods": {"on_each_member's_sign": {"agree": 3, "disagree": 0}, "on_each_pair's_order": {"agree": 3, "disagree": 0}}, "r²SCAN against r²SCAN+rVV10": {"on_each_member's_sign": {"agree": 3, "disagree": 0}, "on_each_pair's_order": {"agree": 3, "disagree": 0}, "mean_difference": 0.0433, "mean_absolute_difference_as_percent_of_the_mean_size": 1.0, "mean_absolute_difference_in_changes_between_members_as_percent_of_their_mean_size": 2.1}, "PBEsol against r²SCAN+rVV10": {"on_each_member's_sign": {"agree": 3, "disagree": 0}, "on_each_pair's_order": {"agree": 3, "disagree": 0}, "mean_difference": -0.453, "mean_absolute_difference_as_percent_of_the_mean_size": 10.8, "mean_absolute_difference_in_changes_between_members_as_percent_of_their_mean_size": 12.8}, "HSE06 against r²SCAN+rVV10": {"on_each_member's_sign": {"agree": 3, "disagree": 0}, "on_each_pair's_order": {"agree": 3, "disagree": 0}, "mean_difference": 1.13, "mean_absolute_difference_as_percent_of_the_mean_size": 26.9, "mean_absolute_difference_in_changes_between_members_as_percent_of_their_mean_size": 10.6}}}]}